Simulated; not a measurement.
{"formula": "Na2Cu(C5O5)2·6H2O", "space_group": "P-1", "property": "electric field gradients and quadrupole couplings", "method": {"name": "r²SCAN+rVV10", "program": "dft", "known_error": "In our tests on 74 crystals, none a known magnet or with a U, 83 quadrupole couplings lay typically 10% from the measured ones, but small ones can be far off, and in four salts with nearly degenerate d orbitals Fe's Mössbauer splittings were mostly 1.6 to 3 times too large."}, "notes": ["The gradients are for atoms at rest. Vzz is the tensor's principal value of largest size. A coupling is the size of eQVzz/h, for the isotope's tabulated quadrupole moment Q (Stone, IAEA, INDC(NDS)-0833, 2021). A site's number counts its element's sites in the structure's order.", "The gradients are those of the magnetic state, whose order, uneven filling of the orbitals or slight distortion can give a site a gradient or an asymmetry that the structure's symmetry forbids. Where it makes a site's atoms differ, the largest is given. An NQR line leaves out the hyperfine field of that order, which would split it.", "Our tests had no ²H. Where water or a CH₃, NH₃ or NH₄ group turns, a measured coupling is an average, and can be far smaller.", "The remaining notes are on the crystal's structure and ground state.", "r²SCAN binds monovalent Cu in oxides too weakly against divalent Cu and the metal, by about 0.1 eV for each Cu atom in our test against measurement. So it makes Cu₂O unstable against CuO and Cu, though the real one is stable.", "Without a U, the gap in r²SCAN+rVV10 of a compound with moments on an open d shell can be several times too narrow.", "r²SCAN+rVV10 can choose the wrong magnetic order, or give one to a crystal that really has none."], "caution": "Some of these results are doubtful; see the notes after them.", "structure": {"cell": {"a": 6.142, "b": 7.966, "c": 8.753, "alpha": 84.11, "beta": 83.09, "gamma": 70.05}, "sites": [["Na", "2i", 0.2551, 0.0003, 0.422], ["Cu", "1a", 0, 0, 0], ["H", "2i", 0.1558, 0.7666, 0.7114], ["H", "2i", 0.1822, 0.6919, 0.5502], ["H", "2i", 0.3093, 0.1584, 0.9327], ["H", "2i", 0.2683, 0.1714, 0.6949], ["H", "2i", 0.3142, 0.2895, 0.5475], ["H", "2i", 0.4203, 0.9524, 0.8748], ["C", "2i", 0.1984, 0.6363, 0.047], ["C", "2i", 0.2049, 0.6797, 0.2036], ["C", "2i", 0.2611, 0.5111, 0.301], ["C", "2i", 0.2716, 0.4442, 0.0398], ["C", "2i", 0.3099, 0.3644, 0.1975], ["O", "2i", 0.1304, 0.8026, 0.604], ["O", "2i", 0.1389, 0.7522, 0.9361], ["O", "2i", 0.1653, 0.8333, 0.2426], ["O", "2i", 0.2673, 0.4965, 0.4427], ["O", "2i", 0.2782, 0.0475, 0.9119], ["O", "2i", 0.2964, 0.3616, 0.922], ["O", "2i", 0.3484, 0.1666, 0.5927], ["O", "2i", 0.3729, 0.2017, 0.2351]], "relaxed_in": "r²SCAN+rVV10", "starting_structure": "a measured one from the Crystallography Open Database"}, "values": {"sites": {"Na": {"Vzz_1e21_V_per_m2": 0.66, "asymmetry": 0.35, "isotope": "23Na", "quadrupole_coupling_size_MHz": 1.66, "highest_NQR_line_MHz": 0.848}, "Cu": {"Vzz_1e21_V_per_m2": -15.3, "asymmetry": 0.1, "Vzz_axis": "at 88° to its shortest bond (to O)", "isotope": "63Cu", "quadrupole_coupling_size_MHz": 81.3, "highest_NQR_line_MHz": 40.7}, "H1": {"Vzz_1e21_V_per_m2": 3.99, "asymmetry": 0.12, "isotope": "2H", "quadrupole_coupling_size_MHz": 0.276, "highest_NQR_line_MHz": 0.215}, "H2": {"Vzz_1e21_V_per_m2": 3.48, "asymmetry": 0.14, "isotope": "2H", "quadrupole_coupling_size_MHz": 0.24, "highest_NQR_line_MHz": 0.188}, "H3": {"Vzz_1e21_V_per_m2": 2.55, "asymmetry": 0.16, "isotope": "2H", "quadrupole_coupling_size_MHz": 0.176, "highest_NQR_line_MHz": 0.139}, "H4": {"Vzz_1e21_V_per_m2": 4.22, "asymmetry": 0.1, "isotope": "2H", "quadrupole_coupling_size_MHz": 0.291, "highest_NQR_line_MHz": 0.226}, "H5": {"Vzz_1e21_V_per_m2": 3.44, "asymmetry": 0.13, "isotope": "2H", "quadrupole_coupling_size_MHz": 0.238, "highest_NQR_line_MHz": 0.186}, "H6": {"Vzz_1e21_V_per_m2": 3.16, "asymmetry": 0.13, "isotope": "2H", "quadrupole_coupling_size_MHz": 0.218, "highest_NQR_line_MHz": 0.171}, "C1": {"Vzz_1e21_V_per_m2": 3.54, "asymmetry": 0.84}, "C2": {"Vzz_1e21_V_per_m2": 3.7, "asymmetry": 0.41}, "C3": {"Vzz_1e21_V_per_m2": 3.89, "asymmetry": 0.4}, "C4": {"Vzz_1e21_V_per_m2": 3.48, "asymmetry": 0.47}, "C5": {"Vzz_1e21_V_per_m2": 3.88, "asymmetry": 0.41}, "O1": {"Vzz_1e21_V_per_m2": -14.1, "asymmetry": 0.81, "isotope": "17O", "quadrupole_coupling_size_MHz": 8.74, "highest_NQR_line_MHz": 2.38}, "O2": {"Vzz_1e21_V_per_m2": -9.59, "asymmetry": 0.96, "isotope": "17O", "quadrupole_coupling_size_MHz": 5.94, "highest_NQR_line_MHz": 1.58}, "O3": {"Vzz_1e21_V_per_m2": -14.4, "asymmetry": 0.17, "isotope": "17O", "quadrupole_coupling_size_MHz": 8.94, "highest_NQR_line_MHz": 2.67}, "O4": {"Vzz_1e21_V_per_m2": -14.7, "asymmetry": 0.12, "isotope": "17O", "quadrupole_coupling_size_MHz": 9.09, "highest_NQR_line_MHz": 2.72}, "O5": {"Vzz_1e21_V_per_m2": -13.7, "asymmetry": 0.51, "isotope": "17O", "quadrupole_coupling_size_MHz": 8.51, "highest_NQR_line_MHz": 2.44}, "O6": {"Vzz_1e21_V_per_m2": -13.7, "asymmetry": 0.33, "isotope": "17O", "quadrupole_coupling_size_MHz": 8.5, "highest_NQR_line_MHz": 2.5}, "O7": {"Vzz_1e21_V_per_m2": -13.9, "asymmetry": 0.88, "isotope": "17O", "quadrupole_coupling_size_MHz": 8.59, "highest_NQR_line_MHz": 2.32}, "O8": {"Vzz_1e21_V_per_m2": -15.1, "asymmetry": 0.17, "isotope": "17O", "quadrupole_coupling_size_MHz": 9.34, "highest_NQR_line_MHz": 2.79}}}, "ground_state": {"method": "r²SCAN+rVV10", "program": "dft", "energy_above_hull_meV_per_atom": 167, "magnetic_order": "ferromagnetic", "kind_of_order_is_decided_in_this_method": false}, "notes_on_the_results": {"notes": ["By Löwdin's projections, Cu's d orbitals hold 9.27 electrons, and dxy + dx²−y² − (dxz + dyz)/2 − dz² is −0.64, with z along the axis of Vzz. These counts move charge from anions to cations, so they compare only between sites with like neighbours, and to about 0.03 electron. A positive imbalance makes Vzz more positive, but uneven p orbitals, which aren't counted, often outweigh it.", "Where the asymmetry is near 1, Vzz's sign and axis say little.", "The remaining notes are on the crystal's structure and ground state.", "Its volume ends 5% smaller than in the measured structure from which it began.", "The magnetic order is undecided, since the lowest states are too close to rank with confidence."]}, "run_times": {"this_property": ["r²SCAN+rVV10 single point with electric field gradients (41 atoms, 120 k-points, spin-polarised): 85 s on 16 vCPUs (AMD EPYC).", "r²SCAN+rVV10 single point (41 atoms, 120 k-points, spin-polarised): 88 s on 16 vCPUs (AMD EPYC).", "Together these used 46 vCPU-minutes."]}}